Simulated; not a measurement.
{"formula": "Co3C", "space_group": "Pnma", "property": "lattice thermal conductivity", "of": {"temperature_K": 600}, "method": {"name": "the phonons' Boltzmann equation with three-phonon, four-phonon and isotope scattering but none by electrons or spins, and wave-like tunnelling between branches, on forces from r²SCAN", "program": "The DFT code, phono3py 4.13 and FourPhonon 1.3, with our own scripts for the force constants", "known_error": "In our tests near 300 K, some in PBEsol, crystals that were too anharmonic for this method or had imaginary modes came out at 0.3 to 4 times the measured value."}, "notes": ["An element's sites are numbered in the order in which the structure lists them.", "The supercells' electrons are smeared by 0.2 eV, which weakens any anomaly that comes from the Fermi surface.", "Wavevectors q are in the reciprocal axes of the conventional cell.", "The remaining notes are on the crystal's structure and ground state.", "r²SCAN puts the magnetic metals Cr, Fe and Co too low in energy beside many of their compounds, so one that has been made can seem unstable, most of all where that element is among its competing phases.", "r²SCAN can give a metal moments that are too large, or that the real one lacks, and can choose the wrong order."], "caution": "Some of these results are doubtful; see the notes after them.", "values": {"conductivity_W_per_m_K": null}, "structure": {"cell": {"a": 4.898, "b": 6.645, "c": 4.432}, "sites": [["Co", "4c", 0.0361, 0.25, 0.1594], ["Co", "8d", 0.1822, 0.0695, 0.6657], ["C", "4c", 0.3795, 0.25, 0.9444]], "relaxed_in": "r²SCAN", "starting_structure": "a calculated one from the Materials Project"}, "ground_state": {"method": "r²SCAN", "program": "dft", "energy_above_hull_meV_per_atom": 234, "magnetic_order": "ferromagnetic"}, "notes_on_the_results": {"notes": ["The conductivity isn't settled, since at 600 K the calculated widths of its phonons are on average 8.3% of their frequencies, and we trust this perturbation theory only up to 8%. The fitted force constants give no imaginary phonon.", "The solution itself came to 2.25 W/(m K), as a mean over directions. That and the figures below may be far off, and count as no values. In our tests, crystals that were too anharmonic mostly came out at 0.4 to 0.9 times their measured conductivities, but CuI at 4 times. The force constants were fitted to the forces in 86 randomly displaced supercells, without the long-range forces of Born charges, which need a gap.", "By direction, the solution came to 2.39 W/(m K) along a, 2.50 along b and 1.85 along c.", "The forces are those of the ferromagnetic state that was calculated, at 0 K. Heat that the spins carry is left out, and so is their scattering of phonons. That scattering would lower the lattice's part, above all where the spins are disordered. In r²SCAN the crystal has no gap, or one of under 0.1 eV. Heat that electrons carry, which is most of a good metal's, is left out, and so is their scattering of phonons. In our test, InAs, InSb and black phosphorus, whose calculated gaps are under 0.1 eV, came within 13% of their measured conductivities. Cu, TiC and θ-TaN came within 15% of the lattice's part in published calculations that have that scattering, but W was 4 times as high. Al was about 2 to 3.5 times as high as published even without it. TiN, HfN, TaC and NbC, which were checked for their high values, were 4 to 9 times as high as published lattice parts.", "The heat capacity is 4.39 MJ/(m³ K). In displacements as large as classical thermal motion's, the cubic forces are 30% of the harmonic ones. The strongest bonds set that figure, which says little of a loosely held atom. Over all the modes, most of which carry little heat, the phonons' widths are on average 8.3% of their frequencies. Four-phonon collisions make 20% of the scattering of those that carry the heat.", "Half of the heat is carried by phonons below 85 cm⁻¹, and nine tenths below 198, in a spectrum that reaches 602 and whose widest gap runs from 405 to 501. Half is carried by free paths of over 4.3 nm, in modes that hold 0.93% of the heat capacity. Half is carried by phonons that are faster than 3.2 km/s, and half by those that live longer than 1.3 ps. These medians follow whichever modes still carry the heat, so more scattering can raise them.", "By frequency, 24% of the heat is carried below 50 cm⁻¹, and from there, in steps of 25 cm⁻¹, the shares are 21, 13, 14, 8, 5, 6, 4 and 2%, with 4% above 250. By branch, counted from the lowest at each wavevector, the first 6 carry 19, 22, 22, 6, 8 and 1%, and the other 42 together 21%.", "These are the 8 modes with the largest shares of the heat on this mesh of 567 wavevectors, each with its number of equivalent wavevectors, its frequency, speed and lifetime, and their joint share: branch 3 at q = (1/9, 0, 0), ×2, 52 cm⁻¹, 6.8 km/s, 6.4 ps, 3.2%; branch 3 at q = (0, 1/7, 0), ×2, 47 cm⁻¹, 6.5 km/s, 7.6 ps, 3.1%; branch 3 at q = (0, 0, 1/9), ×2, 56 cm⁻¹, 6.6 km/s, 5.5 ps, 2.9%; branch 2 at q = (0, 0, 1/9), ×2, 32 cm⁻¹, 3.7 km/s, 13 ps, 2.2%; branch 2 at q = (0, 1/7, 0), ×2, 28 cm⁻¹, 3.8 km/s, 13 ps, 1.9%; branch 1 at q = (1/9, 0, 0), ×2, 28 cm⁻¹, 3.7 km/s, 13 ps, 1.9%; branch 2 at q = (1/9, 0, 0), ×2, 29 cm⁻¹, 3.7 km/s, 13 ps, 1.9%; branch 2 at q = (1/9, 1/7, 0), ×4, 37 cm⁻¹, 3.5 km/s, 8.5 ps, 1.9%. The modes nearest Γ also stand for the longer waves that the mesh misses, so their shares, and those of the lowest frequencies, depend on the mesh. The four-phonon rates are sampled at random, so the lifetime and share of a mode that is scattered mostly that way can be far off.", "It would be 21% higher without four-phonon scattering, the same with one isotope of each element, and the same by relaxation times, which treat every collision as resisting the flow. Tunnelling between modes gives 24% of it, or 0.55 W/(m K), which is left out of the shares of the heat above. Our own correction for the longest sound waves, which phono3py's mesh samples poorly, gives 10% of the conductivity. In grains of 100 nm, whose walls scatter every phonon, it is 2.05 W/(m K), or 91% as much. Of the heat in those grains, tunnelling aside, half is carried below 92 cm⁻¹ and nine tenths below 204, and the lowest three branches carry 59%. With the bulk crystal's tunnelling, the conductivity within such a grain is 2.14 W/(m K) along a, 2.31 along b and 1.68 along c. Tunnelling isn't calculated again for the mean values without four-phonon scattering, with one isotope of each element and in grains, but is held at 0.55 W/(m K).", "By the fitted force constants, the lowest optical mode at Γ is 82 cm⁻¹, with 87% of its kinetic energy on Co (87% on Co2) and 13% on C; and the lowest mode of the waves that double the cell, at q = (0, 0, 1/2), is 51 cm⁻¹, moving the atoms mostly along b, with 88% of its kinetic energy on Co (65% on Co2 and 23% on Co1) and 12% on C.", "At 600 K its phonons are strongly damped. Heat then also shifts their frequencies, which is left out, and can change the value by a third or more.", "A separate calculation of its harmonic spectrum, by frozen waves, found no imaginary mode at its own wavevectors.", "The remaining notes are on the crystal's structure and ground state.", "Learned potentials relaxed some other structures of this formula and put them higher, and DFT didn't calculate them, so one may still be lower."]}, "run_times": {"this_property": ["Drawing of randomly displaced supercells: 2 s on 4 vCPUs (AMD EPYC).", "r²SCAN single point, 88 runs (spin-polarised): from 66 s (48 atoms, 36 k-points) to 6.3 min (80 atoms, 40 k-points) on 16 vCPUs (AMD EPYC), summing to 4.5 h.", "r²SCAN single point, 2 runs (80 atoms, 80 k-points, spin-polarised): 4.8 to 6.6 min each on 32 vCPUs (AMD EPYC).", "phono3py and FourPhonon, phonon Boltzmann transport with three-phonon scattering and randomly sampled four-phonon processes, after a fit of force constants to given forces (16 atoms, 567 three-phonon q-points): 4.2 min on 16 vCPUs (AMD EPYC).", "Together these used 79 vCPU-hours."]}}